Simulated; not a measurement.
{"formula": "Np3Se5", "space_group": "Pnma", "property": "electric field gradients and quadrupole couplings", "method": {"name": "r²SCAN", "program": "dft", "known_error": "In our tests on 74 crystals, none a known magnet or with a U, 83 quadrupole couplings lay typically 10% from the measured ones, but small ones can be far off, and in four salts with nearly degenerate d orbitals Fe's Mössbauer splittings were mostly 1.6 to 3 times too large."}, "notes": ["The gradients are for atoms at rest. Vzz is the tensor's principal value of largest size. A site's number counts its element's sites in the structure's order.", "Spin–orbit coupling is left out, which can move the gradients at and beside Np. In our tests it moved some heavy elements' by next to nothing, and Bi's in Bi₂Se₃ by over half.", "The gradients are those of the magnetic state, whose order, uneven filling of the orbitals or slight distortion can give a site a gradient or an asymmetry that the structure's symmetry forbids. Where it makes a site's atoms differ, the largest is given.", "The remaining notes are on the crystal's structure and ground state.", "A partly filled 5f shell has several states in r²SCAN, and a calculation can end in one that is up to 0.1 eV per atom above the lowest, with another gap and another ranking of the magnetic orders.", "The ground state's moments on neptunium are the spins alone, without the orbital moments that spin–orbit coupling brings. The real moments on neptunium, and their order, may be quite different, or they may vanish.", "r²SCAN puts the filled 5f levels of neptunium too high and the empty ones too low, so the real gap may be much wider than r²SCAN's.", "The ground state's band edges weren't searched for again with spin–orbit coupling, so its gap with that may be too wide. The ground state's two gaps alone don't show whether spin–orbit coupling has inverted the bands.", "With spin–orbit coupling a gap in r²SCAN is usually too narrow, unless the bands are inverted, so it needn't be nearer the real one than the gap without.", "r²SCAN can choose the wrong magnetic order, or give one to a crystal that really has none."], "caution": "Some of these results are doubtful; see the notes after them.", "structure": {"cell": {"a": 12.426, "b": 8.423, "c": 7.857}, "sites": [["Np", "4c", 0.0048, 0.25, 0.0617], ["Np", "8d", 0.1768, 0.4982, 0.5221], ["Se", "4c", 0.0009, 0.25, 0.4564], ["Se", "4c", 0.1868, 0.25, 0.8331], ["Se", "4c", 0.2874, 0.25, 0.3068], ["Se", "8d", 0.0971, 0.5388, 0.1671]], "relaxed_in": "r²SCAN", "starting_structure": "a measured one from the Crystallography Open Database"}, "values": {"sites": {"Np1": {"Vzz_1e21_V_per_m2": null}, "Np2": {"Vzz_1e21_V_per_m2": null}, "Se1": {"Vzz_1e21_V_per_m2": -4.19, "asymmetry": 0.07, "Vzz_axis": "along c (towards a neighbouring Np)"}, "Se2": {"Vzz_1e21_V_per_m2": -4.65, "asymmetry": 0.14, "Vzz_axis": "at 23° to its shortest bond (to Np)"}, "Se3": {"Vzz_1e21_V_per_m2": -4.4, "asymmetry": 0.78, "Vzz_axis": "towards a neighbouring Np"}, "Se4": {"Vzz_1e21_V_per_m2": -4.12, "asymmetry": 0.51, "Vzz_axis": "towards a neighbouring Np"}}}, "ground_state": {"method": "r²SCAN", "program": "dft", "energy_above_hull_meV_per_atom": 0, "magnetic_order": "ferromagnetic"}, "notes_on_the_results": {"notes": ["In 10²¹ V/m², Vzz comes out as +8.62 (asymmetry 0.88) at Np1 and +16.2 (asymmetry 0.46) at Np2. That isn't given as a value, since the f shell may be partly filled, and this calculation can't be relied on for which of its orbitals are filled.", "By Löwdin's projections, Se1's p orbital along the axis of Vzz holds 1.56 electrons, and the two across it 1.51 each on average; Se2's p orbital along the axis of Vzz holds 1.52 electrons, and the two across it 1.52 each on average; Se3's p orbital along the axis of Vzz holds 1.53 electrons, and the two across it 1.51 each on average. These counts move charge from anions to cations, so they compare only between sites with like neighbours, and to about 0.03 electron. In our tests an imbalance of under 0.2 electron followed the gradient poorly.", "Where the asymmetry is near 1, Vzz's sign and axis say little."]}, "run_times": {"this_property": ["r²SCAN single point with electric field gradients (32 atoms, 64 k-points, spin-polarised): 12 min on 16 vCPUs (Intel Xeon).", "r²SCAN single point (32 atoms, 64 k-points, spin-polarised): 15 min on 16 vCPUs (Intel Xeon).", "Together these used 7.3 vCPU-hours."]}}